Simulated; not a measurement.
{"formula": "Ru2MoAl", "space_group": "P4/mmm", "property": "electric field gradients and quadrupole couplings", "method": {"name": "r²SCAN", "program": "dft", "known_error": "In our tests on 74 crystals, 83 quadrupole couplings of various elements lay typically 10% from the measured ones, and within 25% four times in five, though small ones can be far off."}, "notes": ["The gradients are for atoms at rest. Vzz is the tensor's principal value of largest size. A coupling is the size of eQVzz/h, for the isotope's tabulated quadrupole moment Q (Stone, IAEA, INDC(NDS)-0833, 2021)."], "caution": "Some of these results are doubtful; see the notes after them.", "values": {"sites": {"Ru": {"Vzz_1e21_V_per_m2": 2.73, "asymmetry": 0.0, "isotope": "101Ru", "quadrupole_coupling_size_MHz": 30.4, "highest_NQR_line_MHz": 9.11}, "Mo": {"Vzz_1e21_V_per_m2": 4.74, "asymmetry": 0.0, "isotope": "95Mo", "quadrupole_coupling_size_MHz": 2.52, "highest_NQR_line_MHz": 0.756}, "Al": {"Vzz_1e21_V_per_m2": -0.65, "asymmetry": 0.0, "Vzz_axis": "along c", "isotope": "27Al", "quadrupole_coupling_size_MHz": 2.3, "highest_NQR_line_MHz": 0.691}}}, "structure": {"cell": {"a": 2.978, "c": 6.272}, "sites": [["Ru", "2g", 0, 0, 0.2606], ["Mo", "1c", 0.5, 0.5, 0], ["Al", "1d", 0.5, 0.5, 0.5]], "relaxed_in": "r²SCAN", "starting_structure": "a calculated one from the Open Quantum Materials Database"}, "ground_state": {"method": "r²SCAN", "program": "dft", "energy_above_hull_meV_per_atom": 35, "magnetic_order": "none"}, "notes_on_the_results": {"notes": ["By Löwdin's projections, Al's p orbital along the axis of Vzz holds 0.83 electrons, and the two across it 0.72 each on average. These counts move charge from anions to cations, so they compare only between sites with like neighbours, and to about 0.03 electron. In our tests an imbalance of under 0.2 electron followed the gradient poorly.", "At Ru and Mo, a coarser mesh of k-points may change the gradient by up to a quarter, or by 0.04 × 10²¹ V/m² where it is small."]}, "run_times": {"this_property": ["r²SCAN single point with electric field gradients (4 atoms, 17,496 k-points): 11 s on 16 vCPUs (AMD EPYC).", "r²SCAN single point with electric field gradients (4 atoms, 7,056 k-points): 20 s on 4 vCPUs (AMD EPYC).", "r²SCAN single point (4 atoms, 3,872 k-points): 17 s on 4 vCPUs (AMD EPYC).", "Together these used 5.4 vCPU-minutes."]}}